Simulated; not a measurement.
{"material": "amorphous Zn₀.₇Zr₀.₃O₁.₃ on Si", "family": "amorphous insulators on silicon, germanium and other cubic channels", "design": {"channel": "Si", "host": "Zn", "guest": "Zr", "share": 0.3, "nitrogen": 0}, "what": "one periodic stack of amorphous Zn₀.₇Zr₀.₃O₁.₃ and Si(001), with two interfaces", "formula": "Zn42Zr18O94Si88", "method": "A stack is periodic, with two abrupt interfaces on Si(001), and has no native oxide, interlayer, hydrogen or fixed charge. The insulator has just enough extra anions to take the electrons of the faces' cut bonds. The insulator was melted and quenched between the faces by the learned potential PET-MAD, with every mass set to 25 u, under restraints that keep the channel whole, its back bonds free of anions, the anions apart and the film unpolarised. Then r²SCAN relaxed it for up to about eight steps at one k-point, with the channel's inner planes held, and lined up the two sides by the potentials at their atoms. The insulator's edges are medians over 6 cells of the glass alone, which PET-MAD quenched and r²SCAN relaxed. They are from PBE0 with 1/ε∞ of exact exchange, in one snapshot of PET-MAD's zero-point and 300 K vibrations. The channel's edges are HSE06's at r²SCAN's lattice, with the valence edge raised as spin–orbit coupling raises r²SCAN's. The code is our DFT code, but for the channel's lattice and spin–orbit shift and the glass's ε∞, which are VASP's.", "check_against_measurements": {"summary": "This method failed its check, against internal photoemission from one group on 12 channels and photoemission from seven groups on silicon. Between channels, a change in the insulator's conduction edge over the channel's valence edge was 0.68 eV off (root mean square), where 0.5 was allowed and predicting no change gives 0.70. A change of insulator was 0.69 eV off for electrons, against 0.64, and 0.87 for holes, against 0.92. Without silica, both were about twice as far off as predicting no change. Against internal photoemission, the conduction edges of insulators other than silica lay 0.5 eV too low on silicon, on average, and 0.5 eV too high on germanium. Barriers for holes were 0.7 eV too high on average, and Al₂O₃'s and HfO₂'s on silicon 0.9 to 2.3 eV too high. Nine of the alloy channels weren't compared, SiGe among them. The channel's gap, which the barrier for electrons subtracts, is unchecked, as are the density, the permittivity and the bonds.", "properties": {}}, "caveats": ["The potential feels no long-range field, and it sets where the ions near the interface end up, and so the interface's dipole. Melting eight pairs again in r²SCAN moved their mean barriers by up to 0.7 eV, and the standard errors leave that out.", "A stack has a gap if r²SCAN gives it over 0.3 eV at its one k-point. The others are averaged in, and the mean is unsound if they are the majority.", "By our own rule, a cell is partly crystallised if its cations' strongest Bragg peak is over half a perfect crystal's. Glassy ones have 0.15 to 0.4 of it, and some lie between.", "The hybrid's gaps of these glasses can miss those of real films by about 2 eV either way. Silica's is 9.9 eV against a measured 8.9 (Afanas'ev and Stesmans, 2000)."], "this_stack": {"electron_barrier_ev": 0.538, "hole_barrier_ev": 2.545, "r2scan_gap_at_one_k_point_ev": 1.269}, "mean_of_all_stacks": {"electron_barrier_ev": 0.128, "hole_barrier_ev": 2.956, "percent_with_a_gap": 80.0}, "partly_crystallised": false, "strongest_bragg_peak_of_the_cations": 0.248, "mean_atom_of_the_channel_faces": {"bonds_to_insulator_anions": 2.0, "bonds_to_insulator_cations": 0.0, "bonds_along_the_face": 0.0, "share_with_under_four_bonds": 0.0}, "largest_force_left_ev_angstrom": 0.041, "quench_ps": 15.0, "structure_from_learned_potential": {"lattice_angstrom": [[10.88, 0.0, 0.0], [0.0, 10.88, 0.0], [0.0, 0.0, 32.907]], "sites_fractional": [["Si", 0.9742, 0.9885, 0.4154], ["Si", 0.2593, 0.2743, 0.4129], ["Si", 0.9676, 0.4827, 0.4148], ["Si", 0.2695, 0.7803, 0.4129], ["Si", 0.4757, 0.9885, 0.4154], ["Si", 0.763, 0.2694, 0.4181], ["Si", 0.4794, 0.4836, 0.4123], ["Si", 0.7679, 0.7775, 0.4118], ["Si", 0.1176, 0.3821, 0.373], ["Si", 0.3685, 0.1274, 0.3733], ["Si", 0.1213, 0.8829, 0.3736], ["Si", 0.3734, 0.6307, 0.3729], ["Si", 0.6252, 0.3747, 0.3737], ["Si", 0.8689, 0.1296, 0.3742], ["Si", 0.6204, 0.8824, 0.3733], ["Si", 0.8712, 0.6287, 0.3723], ["Si", 0.9987, 0.2498, 0.3317], ["Si", 0.2477, 0.002, 0.331], ["Si", 0.0026, 0.7501, 0.3316], ["Si", 0.248, 0.5034, 0.3314], ["Si", 0.5002, 0.2487, 0.3318], ["Si", 0.7481, 0.0032, 0.3314], ["Si", 0.5017, 0.7515, 0.3313], ["Si", 0.7481, 0.5006, 0.3312], ["Si", 0.125, 0.125, 0.2893], ["Si", 0.375, 0.375, 0.2893], ["Si", 0.125, 0.625, 0.2893], ["Si", 0.375, 0.875, 0.2893], ["Si", 0.625, 0.125, 0.2893], ["Si", 0.875, 0.375, 0.2893], ["Si", 0.625, 0.625, 0.2893], ["Si", 0.875, 0.875, 0.2893], ["Si", 0.0, 0.0, 0.248], ["Si", 0.25, 0.25, 0.248], ["Si", 0.0, 0.5, 0.248], ["Si", 0.25, 0.75, 0.248], ["Si", 0.5, 0.0, 0.248], ["Si", 0.75, 0.25, 0.248], ["Si", 0.5, 0.5, 0.248], ["Si", 0.75, 0.75, 0.248], ["Si", 0.125, 0.375, 0.2066], ["Si", 0.375, 0.125, 0.2066], ["Si", 0.125, 0.875, 0.2066], ["Si", 0.375, 0.625, 0.2066], ["Si", 0.625, 0.375, 0.2066], ["Si", 0.875, 0.125, 0.2066], ["Si", 0.625, 0.875, 0.2066], ["Si", 0.875, 0.625, 0.2066], ["Si", 0.0, 0.25, 0.1653], ["Si", 0.25, 0.0, 0.1653], ["Si", 0.0, 0.75, 0.1653], ["Si", 0.25, 0.5, 0.1653], ["Si", 0.5, 0.25, 0.1653], ["Si", 0.75, 0.0, 0.1653], ["Si", 0.5, 0.75, 0.1653], ["Si", 0.75, 0.5, 0.1653], ["Si", 0.125, 0.125, 0.124], ["Si", 0.375, 0.375, 0.124], ["Si", 0.125, 0.625, 0.124], ["Si", 0.375, 0.875, 0.124], ["Si", 0.625, 0.125, 0.124], ["Si", 0.875, 0.375, 0.124], ["Si", 0.625, 0.625, 0.124], ["Si", 0.875, 0.875, 0.124], ["Si", 0.9978, 0.0023, 0.0835], ["Si", 0.2521, 0.2482, 0.0818], ["Si", 0.0018, 0.5003, 0.0808], ["Si", 0.2522, 0.7479, 0.0811], ["Si", 0.5004, 0.9988, 0.0814], ["Si", 0.7483, 0.2525, 0.0812], ["Si", 0.5012, 0.4989, 0.0811], ["Si", 0.7518, 0.7511, 0.0829], ["Si", 0.1361, 0.3811, 0.0394], ["Si", 0.372, 0.1174, 0.039], ["Si", 0.1213, 0.8757, 0.0429], ["Si", 0.3831, 0.6294, 0.038], ["Si", 0.6222, 0.3705, 0.0374], ["Si", 0.8765, 0.1288, 0.0409], ["Si", 0.6346, 0.8811, 0.0407], ["Si", 0.8729, 0.6259, 0.0402], ["Si", 0.0243, 0.2348, 0.0026], ["Si", 0.2204, 0.0133, 0.9988], ["Si", 0.9776, 0.7758, 0.0012], ["Si", 0.2897, 0.4771, 0.9965], ["Si", 0.4797, 0.252, 0.996], ["Si", 0.7752, 0.9887, 0.9971], ["Si", 0.5316, 0.7419, 0.9988], ["Si", 0.7256, 0.5251, 0.9989], ["Zn", 0.1057, 0.3995, 0.564], ["O", 0.68, 0.2293, 0.557], ["Zr", 0.2841, 0.3226, 0.6318], ["Zr", 0.438, 0.8129, 0.6456], ["O", 0.4375, 0.9621, 0.8917], ["Zn", 0.0502, 0.11, 0.8146], ["O", 0.0578, 0.4818, 0.9064], ["O", 0.0188, 0.5498, 0.5478], ["Zn", 0.5288, 0.3315, 0.7653], ["Zn", 0.2497, 0.6081, 0.6575], ["O", 0.8721, 0.8807, 0.4252], ["Zn", 0.5742, 0.9806, 0.9309], ["O", 0.2408, 0.8252, 0.8031], ["Zn", 0.5291, 0.2523, 0.9016], ["Zr", 0.2505, 0.7903, 0.74], ["O", 0.6576, 0.1516, 0.8706], ["O", 0.2131, 0.2487, 0.4589], ["O", 0.5265, 0.5189, 0.5572], ["Zn", 0.3516, 0.8359, 0.9247], ["O", 0.8702, 0.8369, 0.6781], ["O", 0.8087, 0.5901, 0.7055], ["O", 0.075, 0.6264, 0.642], ["O", 0.7101, 0.1613, 0.6651], ["O", 0.9903, 0.7854, 0.5034], ["O", 0.3718, 0.3757, 0.4224], ["Zn", 0.3206, 0.8345, 0.5005], ["Zn", 0.0161, 0.4717, 0.6571], ["O", 0.1307, 0.1986, 0.7688], ["O", 0.254, 0.5151, 0.5067], ["Zn", 0.9959, 0.3014, 0.7442], ["O", 0.4754, 0.006, 0.6392], ["O", 0.6849, 0.7774, 0.5335], ["O", 0.6362, 0.5607, 0.6372], ["O", 0.9741, 0.0396, 0.6536], ["Zr", 0.5823, 0.1603, 0.503], ["O", 0.8563, 0.2474, 0.8856], ["O", 0.088, 0.6241, 0.8332], ["O", 0.2145, 0.7375, 0.4564], ["Zn", 0.5261, 0.3491, 0.568], ["O", 0.8215, 0.6761, 0.6086], ["Zn", 0.3387, 0.0788, 0.5499], ["Zr", 0.7382, 0.7056, 0.6642], ["O", 0.6979, 0.9042, 0.8812], ["O", 0.3527, 0.34, 0.7708], ["O", 0.2251, 0.9646, 0.5265], ["O", 0.0936, 0.7221, 0.7144], ["O", 0.717, 0.7167, 0.453], ["Zn", 0.2972, 0.0564, 0.6423], ["Zn", 0.7802, 0.103, 0.7774], ["Zn", 0.477, 0.6184, 0.787], ["O", 0.2192, 0.7562, 0.8953], ["Zr", 0.3529, 0.5987, 0.5571], ["O", 0.8837, 0.067, 0.8252], ["Zn", 0.4887, 0.503, 0.8583], ["O", 0.7109, 0.9813, 0.7396], ["Zn", 0.8922, 0.4606, 0.5112], ["O", 0.4934, 0.8216, 0.9587], ["Zn", 0.1803, 0.1051, 0.7248], ["Zn", 0.1867, 0.8678, 0.5792], ["Zr", 0.6081, 0.122, 0.6191], ["O", 0.7283, 0.001, 0.5988], ["Zn", 0.2246, 0.4058, 0.904], ["O", 0.6356, 0.3929, 0.7185], ["O", 0.3068, 0.616, 0.7719], ["O", 0.8276, 0.383, 0.7873], ["O", 0.0374, 0.7445, 0.9569], ["Zn", 0.7753, 0.2837, 0.7035], ["O", 0.4985, 0.3031, 0.6258], ["O", 0.3096, 0.4704, 0.8539], ["O", 0.6054, 0.3983, 0.8817], ["O", 0.0861, 0.3361, 0.8315], ["O", 0.0899, 0.3374, 0.6193], ["Zn", 0.3219, 0.0949, 0.8856], ["O", 0.6245, 0.6296, 0.9851], ["Zr", 0.5729, 0.8722, 0.7463], ["Zn", 0.0926, 0.8823, 0.9224], ["Zn", 0.5522, 0.8386, 0.8565], ["O", 0.5749, 0.776, 0.6046], ["O", 0.4548, 0.2801, 0.5145], ["O", 0.5222, 0.0513, 0.457], ["O", 0.8771, 0.8809, 0.9888], ["O", 0.2092, 0.7238, 0.5454], ["O", 0.6408, 0.2164, 0.7928], ["O", 0.1221, 0.1255, 0.9872], ["Zn", 0.8273, 0.0271, 0.6934], ["Zr", 0.0522, 0.8505, 0.6671], ["O", 0.3908, 0.9235, 0.7415], ["O", 0.9469, 0.0582, 0.5474], ["O", 0.5108, 0.1815, 0.9536], ["O", 0.4209, 0.2208, 0.8517], ["Zr", 0.2598, 0.2826, 0.8208], ["O", 0.8795, 0.1647, 0.7334], ["Zr", 0.6704, 0.6307, 0.5752], ["Zn", 0.9049, 0.9818, 0.5989], ["Zn", 0.8257, 0.735, 0.5023], ["O", 0.5121, 0.5166, 0.4588], ["Zr", 0.1115, 0.64, 0.4998], ["O", 0.0229, 0.8452, 0.6021], ["O", 0.9903, 0.0118, 0.9054], ["O", 0.6171, 0.698, 0.7631], ["Zn", 0.5791, 0.4198, 0.6633], ["O", 0.3484, 0.7223, 0.6927], ["O", 0.2389, 0.9533, 0.9535], ["Zr", 0.7317, 0.5356, 0.7614], ["O", 0.5907, 0.8075, 0.6862], ["O", 0.0045, 0.5352, 0.4596], ["Zr", 0.8983, 0.4039, 0.9161], ["O", 0.8771, 0.6192, 0.7838], ["O", 0.5881, 0.4748, 0.8011], ["O", 0.2503, 0.8891, 0.6339], ["O", 0.8415, 0.4716, 0.8606], ["O", 0.2794, 0.4454, 0.6804], ["Zn", 0.0577, 0.2113, 0.4813], ["O", 0.873, 0.3702, 0.4281], ["O", 0.7311, 0.0352, 0.9523], ["O", 0.4411, 0.7206, 0.5163], ["O", 0.2295, 0.0847, 0.8294], ["O", 0.7909, 0.4751, 0.9583], ["O", 0.2939, 0.1693, 0.595], ["Zn", 0.1303, 0.6273, 0.9278], ["O", 0.2818, 0.4352, 0.5828], ["Zn", 0.8512, 0.1995, 0.5456], ["O", 0.7609, 0.5616, 0.5229], ["O", 0.9793, 0.2779, 0.9575], ["O", 0.461, 0.6843, 0.8463], ["O", 0.5223, 0.9418, 0.8074], ["Zn", 0.3414, 0.9709, 0.8026], ["O", 0.0204, 0.0496, 0.4583], ["Zn", 0.2493, 0.4619, 0.7404], ["O", 0.2178, 0.1845, 0.6741], ["Zn", 0.0282, 0.205, 0.6558], ["Zn", 0.0712, 0.1597, 0.921], ["Zn", 0.5826, 0.6576, 0.4879], ["O", 0.9805, 0.3097, 0.5222], ["O", 0.0693, 0.465, 0.7549], ["O", 0.2162, 0.2304, 0.9001], ["Zn", 0.0375, 0.9552, 0.5115], ["O", 0.3844, 0.3646, 0.9855], ["O", 0.153, 0.9402, 0.7121], ["Zr", 0.7274, 0.3227, 0.8415], ["Zr", 0.8117, 0.0453, 0.8838], ["Zn", 0.3665, 0.4034, 0.4846], ["O", 0.2578, 0.5243, 0.9509], ["Zr", 0.2565, 0.6717, 0.8374], ["Zn", 0.9908, 0.6703, 0.5906], ["O", 0.9415, 0.3426, 0.6845], ["O", 0.3753, 0.8803, 0.4295], ["Zr", 0.9814, 0.4859, 0.8177], ["O", 0.7137, 0.2237, 0.4623], ["Zn", 0.6163, 0.9048, 0.5642], ["Zn", 0.9769, 0.6121, 0.7342], ["O", 0.3547, 0.6708, 0.6133], ["O", 0.5135, 0.0411, 0.5461], ["Zn", 0.5424, 0.1062, 0.8276]]}, "structure_after_r2scan": {"lattice_angstrom": [[10.88, 0.0, 0.0], [0.0, 10.88, 0.0], [0.0, 0.0, 32.907]], "sites_fractional": [["Si", 0.9755, 0.9818, 0.4143], ["Si", 0.2648, 0.2714, 0.4117], ["Si", 0.9703, 0.4767, 0.4141], ["Si", 0.2703, 0.7768, 0.4119], ["Si", 0.478, 0.9851, 0.416], ["Si", 0.7642, 0.2668, 0.4178], ["Si", 0.4818, 0.4843, 0.4123], ["Si", 0.7698, 0.7727, 0.4114], ["Si", 0.1195, 0.3778, 0.3728], ["Si", 0.3721, 0.1238, 0.3733], ["Si", 0.1226, 0.8796, 0.373], ["Si", 0.375, 0.6288, 0.3726], ["Si", 0.6265, 0.3742, 0.3741], ["Si", 0.87, 0.1266, 0.3745], ["Si", 0.6215, 0.8795, 0.3738], ["Si", 0.8739, 0.6254, 0.3724], ["Si", 0.998, 0.248, 0.3315], ["Si", 0.2484, 0.0012, 0.3307], ["Si", 0.0022, 0.7486, 0.3311], ["Si", 0.2481, 0.5022, 0.3312], ["Si", 0.5011, 0.2487, 0.3317], ["Si", 0.748, 0.0018, 0.3314], ["Si", 0.5018, 0.7514, 0.331], ["Si", 0.7486, 0.4997, 0.3311], ["Si", 0.125, 0.125, 0.2893], ["Si", 0.375, 0.375, 0.2893], ["Si", 0.125, 0.625, 0.2893], ["Si", 0.375, 0.875, 0.2893], ["Si", 0.625, 0.125, 0.2893], ["Si", 0.875, 0.375, 0.2893], ["Si", 0.625, 0.625, 0.2893], ["Si", 0.875, 0.875, 0.2893], ["Si", 0.0, 0.0, 0.248], ["Si", 0.25, 0.25, 0.248], ["Si", 0.0, 0.5, 0.248], ["Si", 0.25, 0.75, 0.248], ["Si", 0.5, 0.0, 0.248], ["Si", 0.75, 0.25, 0.248], ["Si", 0.5, 0.5, 0.248], ["Si", 0.75, 0.75, 0.248], ["Si", 0.125, 0.375, 0.2066], ["Si", 0.375, 0.125, 0.2066], ["Si", 0.125, 0.875, 0.2066], ["Si", 0.375, 0.625, 0.2066], ["Si", 0.625, 0.375, 0.2066], ["Si", 0.875, 0.125, 0.2066], ["Si", 0.625, 0.875, 0.2066], ["Si", 0.875, 0.625, 0.2066], ["Si", 0.0, 0.25, 0.1653], ["Si", 0.25, 0.0, 0.1653], ["Si", 0.0, 0.75, 0.1653], ["Si", 0.25, 0.5, 0.1653], ["Si", 0.5, 0.25, 0.1653], ["Si", 0.75, 0.0, 0.1653], ["Si", 0.5, 0.75, 0.1653], ["Si", 0.75, 0.5, 0.1653], ["Si", 0.125, 0.125, 0.124], ["Si", 0.375, 0.375, 0.124], ["Si", 0.125, 0.625, 0.124], ["Si", 0.375, 0.875, 0.124], ["Si", 0.625, 0.125, 0.124], ["Si", 0.875, 0.375, 0.124], ["Si", 0.625, 0.625, 0.124], ["Si", 0.875, 0.875, 0.124], ["Si", 0.9982, 0.001, 0.0835], ["Si", 0.2524, 0.2469, 0.0818], ["Si", 0.0026, 0.4988, 0.0815], ["Si", 0.253, 0.7468, 0.0818], ["Si", 0.501, 0.9976, 0.0816], ["Si", 0.7492, 0.251, 0.0817], ["Si", 0.5018, 0.4979, 0.0814], ["Si", 0.7525, 0.7501, 0.0829], ["Si", 0.1335, 0.3786, 0.0396], ["Si", 0.373, 0.1153, 0.0391], ["Si", 0.122, 0.8723, 0.0435], ["Si", 0.3813, 0.6272, 0.0385], ["Si", 0.6237, 0.3693, 0.0384], ["Si", 0.874, 0.1254, 0.0408], ["Si", 0.6328, 0.8781, 0.0407], ["Si", 0.8742, 0.6228, 0.0408], ["Si", 0.0238, 0.2296, 0.0034], ["Si", 0.2211, 0.009, 0.9997], ["Si", 0.9787, 0.7718, 0.0022], ["Si", 0.2872, 0.4747, 0.9977], ["Si", 0.4811, 0.2531, 0.9978], ["Si", 0.7749, 0.9827, 0.9973], ["Si", 0.5319, 0.7348, 0.9996], ["Si", 0.7285, 0.521, 0.0001], ["Zn", 0.1235, 0.3836, 0.5618], ["O", 0.697, 0.2032, 0.5553], ["Zr", 0.2897, 0.308, 0.6335], ["Zr", 0.447, 0.7996, 0.6446], ["O", 0.4384, 0.9511, 0.8916], ["Zn", 0.0489, 0.1249, 0.8145], ["O", 0.0586, 0.4703, 0.9071], ["O", 0.0345, 0.5328, 0.5472], ["Zn", 0.5351, 0.3201, 0.7637], ["Zn", 0.2574, 0.5978, 0.6566], ["O", 0.8728, 0.8761, 0.4261], ["Zn", 0.5846, 0.95, 0.9284], ["O", 0.2426, 0.8148, 0.8022], ["Zn", 0.5358, 0.243, 0.9024], ["Zr", 0.253, 0.7778, 0.7391], ["O", 0.6588, 0.1409, 0.8704], ["O", 0.2253, 0.2443, 0.4587], ["O", 0.5293, 0.5102, 0.5541], ["Zn", 0.349, 0.8291, 0.9251], ["O", 0.8733, 0.8252, 0.6761], ["O", 0.8088, 0.5832, 0.7046], ["O", 0.0829, 0.6167, 0.6412], ["O", 0.72, 0.1542, 0.6599], ["O", 0.9899, 0.7686, 0.5049], ["O", 0.3758, 0.3743, 0.4218], ["Zn", 0.3233, 0.8386, 0.4958], ["Zn", 0.0265, 0.46, 0.6549], ["O", 0.137, 0.1885, 0.7657], ["O", 0.2641, 0.5083, 0.5066], ["Zn", 0.0043, 0.2881, 0.7402], ["O", 0.4862, 0.9908, 0.6361], ["O", 0.6823, 0.7495, 0.5324], ["O", 0.6573, 0.5341, 0.6342], ["O", 0.979, 0.0271, 0.6524], ["Zr", 0.5908, 0.1536, 0.5042], ["O", 0.8545, 0.2369, 0.8872], ["O", 0.0922, 0.6057, 0.8327], ["O", 0.2158, 0.7324, 0.4557], ["Zn", 0.4744, 0.3485, 0.5694], ["O", 0.8328, 0.6652, 0.6065], ["Zn", 0.3474, 0.074, 0.5465], ["Zr", 0.7417, 0.6954, 0.6603], ["O", 0.698, 0.8932, 0.8801], ["O", 0.3584, 0.3288, 0.7701], ["O", 0.2285, 0.9603, 0.525], ["O", 0.0948, 0.7097, 0.7141], ["O", 0.7188, 0.7088, 0.4525], ["Zn", 0.3095, 0.0426, 0.6391], ["Zn", 0.7818, 0.0953, 0.7754], ["Zn", 0.4783, 0.6083, 0.7858], ["O", 0.2172, 0.7477, 0.8951], ["Zr", 0.3599, 0.5984, 0.555], ["O", 0.8835, 0.0686, 0.8247], ["Zn", 0.4899, 0.4913, 0.8568], ["O", 0.714, 0.9718, 0.7378], ["Zn", 0.913, 0.4409, 0.5088], ["O", 0.493, 0.8085, 0.9581], ["Zn", 0.1852, 0.0894, 0.723], ["Zn", 0.1926, 0.8649, 0.5773], ["Zr", 0.6188, 0.1081, 0.6136], ["O", 0.7322, 0.9757, 0.5983], ["Zn", 0.2265, 0.3962, 0.9052], ["O", 0.6425, 0.3798, 0.7172], ["O", 0.3076, 0.6046, 0.7714], ["O", 0.8271, 0.3717, 0.7865], ["O", 0.0387, 0.7375, 0.958], ["Zn", 0.782, 0.273, 0.7002], ["O", 0.4979, 0.2896, 0.6257], ["O", 0.3099, 0.4561, 0.8535], ["O", 0.6097, 0.389, 0.8798], ["O", 0.0851, 0.3143, 0.8303], ["O", 0.1001, 0.3261, 0.6177], ["Zn", 0.3253, 0.0863, 0.8851], ["O", 0.6273, 0.6251, 0.9862], ["Zr", 0.5761, 0.8622, 0.7454], ["Zn", 0.0923, 0.8745, 0.9227], ["Zn", 0.5516, 0.8269, 0.8547], ["O", 0.5918, 0.7526, 0.6074], ["O", 0.4519, 0.2649, 0.5161], ["O", 0.525, 0.0428, 0.4585], ["O", 0.879, 0.8768, 0.9894], ["O", 0.211, 0.7157, 0.5458], ["O", 0.6421, 0.2045, 0.7925], ["O", 0.1222, 0.1206, 0.9884], ["Zn", 0.8303, 0.0162, 0.6912], ["Zr", 0.0565, 0.8356, 0.6655], ["O", 0.3926, 0.9127, 0.7407], ["O", 0.957, 0.0407, 0.5477], ["O", 0.5164, 0.1875, 0.9554], ["O", 0.4251, 0.2122, 0.8519], ["Zr", 0.2685, 0.2746, 0.8205], ["O", 0.8821, 0.1549, 0.7314], ["Zr", 0.6853, 0.6012, 0.5733], ["Zn", 0.9081, 0.9634, 0.5982], ["Zn", 0.8278, 0.7101, 0.501], ["O", 0.5121, 0.5181, 0.4591], ["Zr", 0.1183, 0.631, 0.4993], ["O", 0.0315, 0.8326, 0.6013], ["O", 0.9913, 0.0052, 0.9057], ["O", 0.6202, 0.6904, 0.7644], ["Zn", 0.5903, 0.4003, 0.6612], ["O", 0.3526, 0.7115, 0.692], ["O", 0.2388, 0.9474, 0.9544], ["Zr", 0.7333, 0.5255, 0.7601], ["O", 0.5935, 0.7899, 0.6867], ["O", 0.0131, 0.5253, 0.4591], ["Zr", 0.8979, 0.3954, 0.9168], ["O", 0.8802, 0.6053, 0.7833], ["O", 0.588, 0.4655, 0.799], ["O", 0.2591, 0.8759, 0.632], ["O", 0.8474, 0.4571, 0.8597], ["O", 0.2785, 0.4337, 0.6803], ["Zn", 0.0738, 0.193, 0.4805], ["O", 0.8732, 0.3681, 0.4289], ["O", 0.7307, 0.0239, 0.9519], ["O", 0.4401, 0.7283, 0.5169], ["O", 0.2337, 0.0799, 0.8288], ["O", 0.7934, 0.4708, 0.9592], ["O", 0.3021, 0.1599, 0.593], ["Zn", 0.1274, 0.6182, 0.9282], ["O", 0.2994, 0.4201, 0.5818], ["Zn", 0.866, 0.1839, 0.5437], ["O", 0.7826, 0.5375, 0.5245], ["O", 0.9788, 0.2698, 0.9579], ["O", 0.4596, 0.6718, 0.8457], ["O", 0.5219, 0.932, 0.8064], ["Zn", 0.3394, 0.964, 0.8006], ["O", 0.0269, 0.0371, 0.4577], ["Zn", 0.2519, 0.4502, 0.7403], ["O", 0.2274, 0.1681, 0.6722], ["Zn", 0.0334, 0.1915, 0.6519], ["Zn", 0.0748, 0.1513, 0.9224], ["Zn", 0.5759, 0.6646, 0.4861], ["O", 0.9989, 0.2907, 0.5216], ["O", 0.0708, 0.452, 0.7543], ["O", 0.2208, 0.2203, 0.9021], ["Zn", 0.037, 0.938, 0.5096], ["O", 0.3833, 0.3637, 0.988], ["O", 0.1572, 0.9255, 0.7099], ["Zr", 0.7314, 0.3101, 0.8413], ["Zr", 0.8146, 0.0367, 0.8828], ["Zn", 0.3677, 0.3885, 0.4836], ["O", 0.2573, 0.5187, 0.9514], ["Zr", 0.2571, 0.6638, 0.8373], ["Zn", 0.0018, 0.6579, 0.5882], ["O", 0.9501, 0.3307, 0.6818], ["O", 0.3748, 0.8776, 0.4304], ["Zr", 0.9834, 0.4704, 0.8158], ["O", 0.7158, 0.2192, 0.462], ["Zn", 0.6171, 0.8796, 0.5637], ["Zn", 0.9764, 0.6001, 0.7325], ["O", 0.3656, 0.6551, 0.6129], ["O", 0.5231, 0.0281, 0.5469], ["Zn", 0.5444, 0.0945, 0.8276]]}, "definitions": "The barrier for holes is the channel's valence edge less the insulator's, and that for electrons is the insulator's conduction edge less the channel's. By our own rule, the glass's valence edge passes over one filled level for every 20 anions, which in oxides usually puts it 0.2 to 0.7 eV under the highest, and with nitrogen can put it further. Its conduction edge passes over up to as many empty levels that are spread over fewer than ten atoms.", "run_times": ["r²SCAN and HSE06 on the channel's crystal in our DFT code (8 atoms): 26 s on 16 vCPUs (Intel Xeon).", "melt, quench and vibrations of the glass with PET-MAD, 6 runs (122 atoms): 2,888 to 3,012 s each on 4 vCPUs (AMD EPYC).", "r²SCAN relaxation of the glass in our DFT code, 6 runs (122 atoms): 126 to 508 s each on 16 vCPUs (AMD EPYC).", "levels of the glass in our DFT code, once with HSE06 and twice with dielectric-dependent PBE0, 6 runs (122 atoms): 383 to 909 s each on 16 vCPUs (AMD EPYC, Intel Xeon).", "melt and quench of the insulator on the channel with PET-MAD, 10 runs (242 atoms): 646 to 1,428 s each on 16 vCPUs (AMD EPYC, Intel Xeon).", "r²SCAN relaxation of the stack in our DFT code, 10 runs (242 atoms): 159 to 606 s each on 16 vCPUs (AMD EPYC, Intel Xeon)."]}